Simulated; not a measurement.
{"formula": "La2IrO5", "space_group": "I4/m", "property": "altermagnetism and spin splitting", "method": {"name": "r²SCAN", "program": "dft", "known_error": "Its classing of a given order agreed with a second analysis for all 137 antiferromagnets in our tests, so it is as sure as the calculated order and structure."}, "notes": ["These values belong to the calculated collinear order, which may well not be the real one, and another order would have others.", "The values leave out spin–orbit coupling.", "The remaining notes are on the crystal's structure and ground state.", "The ground state's band edges weren't searched for again with spin–orbit coupling, so its gap with that may be too wide. The ground state's two gaps alone don't show whether spin–orbit coupling has inverted the bands.", "The magnetic orders were compared without spin–orbit coupling, which is strong on Ir, and can change which is lowest.", "r²SCAN can choose the wrong magnetic order, or give one to a crystal that really has none."], "caution": "The crystal's structure or ground state is in some doubt; see the notes after the results.", "values": {"is_altermagnet": false, "largest_spin_moment_within_a_sphere_μB": 1.03}, "structure": {"cell": {"a": 9.074, "c": 5.841}, "sites": [["La", "8h", 0.1072, 0.3199, 0], ["Ir", "4e", 0, 0, 0.2658], ["O", "4d", 0, 0.5, 0.25], ["O", "16i", 0.0943, 0.8107, 0.2454]], "relaxed_in": "r²SCAN", "starting_structure": "a calculated one from the Open Quantum Materials Database"}, "ground_state": {"method": "r²SCAN", "program": "dft", "energy_above_hull_meV_per_atom": 28, "magnetic_order": "antiferromagnetic", "kind_of_order_is_decided_in_this_method": false}, "notes_on_the_results": {"notes": ["In the calculated order, spins are parallel out to 2.74 Å, and opposed in all of the Ir–Ir pairs at 3.10 Å. The real crystal's pattern can be another.", "It isn't an altermagnet, since a translation takes one spin's atoms to the other's, which makes the two spins' bands the same at every k-point. None of the orders that were searched is one.", "The remaining notes are on the crystal's structure and ground state.", "The magnetic order is undecided, since the states that were compared may fill their orbitals differently.", "A distortion to a lower symmetry strains the crystal by up to 1.3% and shifts atoms by up to 0.04 Å, which is averaged out in the structure that is given.", "Without a U, the gap in r²SCAN of a compound with moments on an open d shell can be several times too narrow."]}}